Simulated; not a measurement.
{"property": "migration barrier of a dopant or an impurity", "host": "Al2O3", "host_structure": "corundum", "guest": "Au", "defect": "interstitial Au", "charge": 1, "unpaired_electrons": 0, "choice_of_charge": "A rough first look in r²SCAN tried the charges +3, +1 and −1. This one was taken as the lowest of those over part of the gap. It needn't be the stable one at a given Fermi level.", "definition": "The highest point of the lowest path that was found on which the guest can travel without end in at least one direction, counted from the defect's lowest form (a form is a relaxed local minimum), at a fixed charge and spin. As for diffusion in equilibrium, the path needn't pass through that form, though a guest that starts there has to get out of it first. The guest may take a host atom's site while that atom stays beside it (within 3.3 Å for the lowest form, unless the path has a lower one, and about 4.7 Å on the way, or 0.3 Å more in the larger cell). It leaves out the energy to form the defect, and any trapping at others.", "method": "Plane-wave PAW DFT in our DFT code, on the host's r²SCAN lattice, with the supercell fixed and all atoms free. Forms were relaxed from many starts and joined by climbing-image elastic bands, in r²SCAN at 420 eV, in 80 sites with one mean-value k-point. The search then went on from its low forms and hops in 270 sites with the Γ point. In all it took 95 relaxations and 73 bands in r²SCAN. r²SCAN's barrier is from single points on the deciding structures, at 520 eV with one mean-value k-point. HSE06's adds to each of those the change from r²SCAN to HSE06 in the 80-site cell, where both relaxed the forms and the bands. HSE06 had no search of its own. The barrier has no spin polarisation. Single points at 420 eV, with the searches' k-points, then tested the lowest form and the highest saddle against r²SCAN's triplet and, if that lay under 2.5 eV above, against a start with opposite spins. Warnings about magnetism can come from those. A charged cell has a uniform background, and no correction, which would nearly cancel in a barrier. There is no zero-point, thermal, spin–orbit or added dispersion term.", "known_errors": "Against measured barriers of interstitials, r²SCAN missed 13 in covalent semiconductors, mostly silicon, by 0.11 eV on average (at worst 0.75 too low); 5 of H, Li and He in TiO₂, SnO₂ and In₂O₃ by 0.42 eV on average (at worst 1.15 too low); and 10 loosely measured ones, most in nitrides, by 0.43 eV on average (at worst 1.15 too low). HSE06 did about as well. None was of a halogen or in HfO₂, ZrO₂ or Al₂O₃, and a measured barrier can include trapping or be along a harder direction. The search can miss a lower form or path. A second one, with other random starts and twice the effort, moved 3 of 97 barriers by over 0.1 eV. VASP, on the same structures, came within 0.02 eV of 18 r²SCAN barriers of closed-shell defects in hosts with a gap, on average, and 0.11 at worst.", "migration_barrier_eV": {"r2SCAN": 1.22, "HSE06": 1.37}, "r2SCAN_barrier_is_for_travel": "in all three dimensions", "directions": {"about": "These are r²SCAN's as relaxed, and those by extent count from form A. Directions and planes are in the conventional cell, and stand for their equivalents, which together may span more dimensions than one path does. All but the lowest had a lighter search, and so are upper bounds.", "r2SCAN_barriers_by_extent_of_travel_eV": {"in all three dimensions": 1.22}}, "path": {"about": "Structures and energies here are r²SCAN's as relaxed, before the final single points, and energies count from form A. A letter stands for all of a form's copies by symmetry, and a hop may be taken either way. Up to five of the lowest forms are listed, with those on the path. Other atoms than those named may lie well off their sites.", "forms": {"A": {"r2SCAN_energy_eV": 0.0, "is": "Au 0.7 Å from a site of Al, with a displaced Al atom 3.0 Å from it. Nearest to the guest are 3 O at 2.03 to 2.15 Å."}, "B": {"r2SCAN_energy_eV": 0.31, "is": "Au between the sites. Nearest to the guest are 3 O at 2.04 to 2.14 Å, 1 Al at 2.22 Å, 3 O at 2.40 to 2.49 Å and 2 Al at 2.46 to 2.50 Å."}, "C": {"r2SCAN_energy_eV": 0.49, "is": "Au between the sites, with a displaced Al atom 2.6 Å from it. Nearest to the guest are 2 O at 1.94 to 1.95 Å, 1 Al at 2.26 Å and 2 O at 2.31 to 2.37 Å."}, "D": {"r2SCAN_energy_eV": 0.69, "is": "Au between the sites, with a displaced Al atom 2.5 Å from it. Nearest to the guest are 2 O at 1.90 to 1.92 Å and 1 O at 2.35 Å."}, "E": {"r2SCAN_energy_eV": 1.22, "is": "Au between the sites, with a displaced Al atom 2.5 Å from it. Nearest to the guest are 2 O at 1.88 Å."}}, "hops": [{"hop": 1, "between": ["B", "A"], "largest_moves": "Al by 2.6 Å and Au by 1.1 Å", "r2SCAN_energies_along_it_eV": [0.31, 0.36, 0.79, 0.92, 1.19, 0.94, 0.41, 0.0]}, {"hop": 2, "between": ["B", "D"], "largest_moves": "Al by 1.6 Å and Au by 1.1 Å", "r2SCAN_energies_along_it_eV": [0.31, 0.59, 1.22, 1.0, 0.81, 0.69], "is_the_highest": true}, {"hop": 3, "between": ["D", "C"], "largest_moves": "Au by 1.0 Å", "r2SCAN_energies_along_it_eV": [0.69, 0.81, 0.74, 0.56, 0.49]}, {"hop": 4, "between": ["C", "C"], "largest_moves": "Au by 1.0 Å", "r2SCAN_energies_along_it_eV": [0.49, 0.6, 0.85, 0.6, 0.49]}, {"hop": 5, "between": ["B", "B"], "largest_moves": "Au by 0.7 Å", "r2SCAN_energies_along_it_eV": [0.31, 0.37, 0.42, 0.37, 0.31]}], "a_sequence_of_hops_that_repeats": [1, 2, 3, 4, 3, 2, 5, 5, 1], "at_the_highest_saddle": "Nearest to the guest are 2 O at 1.95 to 1.99 Å, 1 O at 2.26 Å and 2 Al at 2.36 to 2.43 Å."}, "r2SCAN_as_relaxed_by_sites_in_the_supercell_eV": {"80": 1.28, "270": 1.22, "80, for the larger cell's form and saddle": 1.28}, "structures": {"about": "The cells are the host's r²SCAN ones. The atoms are those within 4.5 Å of the guest, in Å from it, as r²SCAN relaxed them. The saddle needn't lie beside the lowest form.", "space_group": "R-3c (167)", "conventional_cell_ang": [[4.759, 0.0, 0.0], [-2.379, 4.121, 0.0], [0.0, 0.0, 12.995]], "supercell_ang": [[-7.138, -12.364, 0.0], [-7.138, 12.364, 0.0], [0.0, -8.242, -12.995]], "lowest_form": ["Au 0.00 0.00 0.00", "O 1.04 1.73 -0.14", "O 0.74 -1.91 -0.18", "O -2.15 -0.07 -0.19", "O 1.43 -0.02 2.18", "O -0.93 1.28 2.18", "O -1.04 -1.45 2.11", "O 1.57 -0.15 -2.31", "O -0.87 1.44 -2.30", "Al 2.23 1.31 1.24", "Al 2.31 -1.42 -0.98", "Al -0.11 2.78 -1.00", "O -1.02 -1.47 -2.37", "O 3.00 0.08 -0.13", "Al -2.48 -1.40 0.97", "Al -2.43 1.40 1.23", "Al 2.32 1.41 -1.45", "Al -0.05 -2.83 1.22", "O -1.77 2.56 -0.13", "Al -0.09 -0.03 -3.14", "O -1.72 -2.71 -0.11", "Al -2.53 -1.44 -1.37", "Al -0.08 0.00 3.24", "Al -2.55 1.35 -1.48", "Al -0.02 -2.87 -1.53", "O 1.56 2.84 2.06", "O 1.35 2.73 -2.36", "O 1.55 -2.92 2.06", "O -3.33 -0.13 2.03", "O 1.58 -2.71 -2.37", "Al 2.28 -1.41 2.90", "Al -0.11 2.72 2.90", "O -3.23 -0.15 -2.43", "O 3.13 2.66 -0.13", "O 0.57 -4.18 -0.11", "O -4.01 1.37 -0.12", "O 3.21 -2.82 -0.14", "O 0.62 4.26 -0.15", "Al -2.48 -1.44 3.28", "O -4.10 -1.52 -0.10", "O 0.78 -1.43 4.19"], "highest_saddle": ["Au 0.00 0.00 0.00", "O 0.84 0.20 1.74", "O -0.33 -1.28 -1.49", "O -0.23 1.92 -1.17", "Al 1.56 -1.36 1.12", "Al 1.57 1.82 -0.38", "Al -1.09 0.30 2.19", "Al -1.11 0.32 -2.19", "O -1.79 -1.23 1.20", "O 2.18 0.34 -1.24", "Al -1.05 -2.54 -0.26", "O -1.87 1.68 1.13", "O -2.63 0.21 -1.11", "O 0.37 -2.61 1.15", "Al 1.43 -1.05 -2.35", "O 0.69 2.87 1.08", "Al -0.97 3.08 0.24", "O 2.10 -2.30 -1.04", "O 0.44 0.32 -3.30", "Al 1.43 1.73 2.52", "O 2.87 1.70 1.07", "Al -3.39 -1.07 0.26", "O -0.35 -1.02 3.41", "O 3.25 -1.11 1.10", "Al -1.05 -2.50 2.48", "O -2.68 -2.33 -1.06", "O -0.28 1.59 3.35", "Al -3.35 1.69 -0.23", "O -1.83 -0.91 -3.40", "O -2.43 3.07 -1.07", "Al -0.98 3.11 -2.43", "O -1.73 1.63 -3.31", "O -0.25 -3.96 -1.06", "O 2.38 3.17 -1.11", "O 2.41 0.37 3.37", "O -2.50 0.34 3.34", "O 0.70 -2.55 -3.28", "O -4.08 0.43 1.09", "O -1.76 -3.74 1.10", "Al 3.82 0.35 -1.95", "Al -3.41 -1.07 -2.42", "Al 3.86 0.40 1.98", "O 2.08 -2.37 3.06", "Al 1.41 -3.78 -1.91", "Al 3.78 -2.40 -0.29", "O -0.24 4.36 -1.08"]}, "warnings_in_any_run_including_those_set_aside": {"cutoff_below_recommended": "The cutoff of 420 eV is below the recommended 500 eV.", "changed_orbitals": "An atom's p, d or f electrons moved to other orbitals or atoms between two SCF runs.", "barrier_in_doubt": "The path is highest at an end point, so it has no barrier, to the accuracy of force_tolerance.", "neb_end_point": "The last end point is at least 0.073 eV higher than another geometry on the same side of the energy maximum, so the barrier from this end point is underestimated."}, "run_times": ["a first look at one charge, with several r²SCAN relaxations side by side, in our DFT code (81 atoms): 199 s on 16 vCPUs (AMD EPYC).", "a stretch of the search, which is many r²SCAN relaxations and elastic bands, in our DFT code, 2 runs (81 to 271 atoms): 2,029 to 3,016 s each on 16 vCPUs (AMD EPYC).", "r²SCAN single point, in our DFT code, 2 runs (81 atoms): 9 to 14 s each on 16 vCPUs (AMD EPYC).", "r²SCAN single point, at the higher cutoff and on the finer mesh, in our DFT code, 2 runs (271 atoms): 45 to 48 s each on 16 vCPUs (AMD EPYC).", "relaxations in r²SCAN and then in HSE06, in our DFT code (81 atoms): 46 s on 16 vCPUs (AMD EPYC).", "elastic bands in r²SCAN and then in HSE06, with their ends' relaxations, in our DFT code (81 atoms): 170 s on 16 vCPUs (AMD EPYC).", "HSE06 single point, in our DFT code (81 atoms): 29 s on 16 vCPUs (AMD EPYC).", "r²SCAN single points that test a closed shell against spin-polarised states, in our DFT code, 3 runs (81 to 271 atoms): 33 to 100 s each on 16 vCPUs (AMD EPYC)."]}